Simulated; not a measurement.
{"formula": "BaTiNb2O8", "space_group": "C2/m", "property": "electric field gradients and quadrupole couplings", "method": {"name": "r²SCAN", "program": "dft", "known_error": "In our tests on 74 crystals, 83 quadrupole couplings of various elements lay typically 10% from the measured ones, and within 25% four times in five, though small ones can be far off."}, "notes": ["The gradients are for atoms at rest. Vzz is the tensor's principal value of largest size. A coupling is the size of eQVzz/h, for the isotope's tabulated quadrupole moment Q (Stone, IAEA, INDC(NDS)-0833, 2021). A site's number counts its element's sites in the structure's order.", "The remaining notes are on the crystal's structure and ground state.", "In a wide-gap oxide of Ti, V, Nb, Ta, Mo or W, the gap in r²SCAN is typically 0 to 15% below the measured edge of absorption, by our tests."], "values": {"sites": {"Ba": {"Vzz_1e21_V_per_m2": -14.6, "asymmetry": 0.57, "isotope": "137Ba", "quadrupole_coupling_size_MHz": 83.4, "highest_NQR_line_MHz": 43.9}, "Ti": {"Vzz_1e21_V_per_m2": -3.4, "asymmetry": 0.09, "isotope": "49Ti", "quadrupole_coupling_size_MHz": 20.3, "highest_NQR_line_MHz": 4.35}, "Nb": {"Vzz_1e21_V_per_m2": 3.66, "asymmetry": 0.11, "Vzz_axis": "at 26° to its shortest bond (to O)", "isotope": "93Nb", "quadrupole_coupling_size_MHz": 28.3, "highest_NQR_line_MHz": 4.72}, "O1": {"Vzz_1e21_V_per_m2": 1.77, "asymmetry": 0.05, "isotope": "17O", "quadrupole_coupling_size_MHz": 1.1, "highest_NQR_line_MHz": 0.328}, "O2": {"Vzz_1e21_V_per_m2": -1.31, "asymmetry": 0.12, "isotope": "17O", "quadrupole_coupling_size_MHz": 0.812, "highest_NQR_line_MHz": 0.243}, "O3": {"Vzz_1e21_V_per_m2": 2.23, "asymmetry": 0.25, "isotope": "17O", "quadrupole_coupling_size_MHz": 1.38, "highest_NQR_line_MHz": 0.409}}}, "structure": {"cell": {"a": 8.95, "b": 5.871, "c": 7.594, "beta": 92.57}, "sites": [["Ba", "2a", 0, 0, 0], ["Ti", "2c", 0, 0, 0.5], ["Nb", "4i", 0.3693, 0, 0.7042], ["O", "4i", 0.2128, 0, 0.5383], ["O", "4i", 0.3032, 0, 0.9228], ["O", "8j", 0.0153, 0.2337, 0.3149]], "relaxed_in": "r²SCAN", "starting_structure": "a calculated one from the Alexandria database"}, "ground_state": {"method": "r²SCAN", "program": "dft", "energy_above_hull_meV_per_atom": 122, "magnetic_order": "none"}, "notes_on_the_results": {"notes": ["By Löwdin's projections, Nb's d orbitals hold 3.15 electrons, and dxy + dx²−y² − (dxz + dyz)/2 − dz² is −0.07, with z along the axis of Vzz. These counts move charge from anions to cations, so they compare only between sites with like neighbours, and to about 0.03 electron. A positive imbalance makes Vzz more positive, but uneven p orbitals, which aren't counted, often outweigh it."]}, "run_times": {"this_property": ["r²SCAN single point with electric field gradients (12 atoms, 196 k-points): 18 s on 4 vCPUs (AMD EPYC).", "r²SCAN single point (12 atoms, 196 k-points): 25 s on 4 vCPUs (AMD EPYC).", "Together these used 2.9 vCPU-minutes."]}}